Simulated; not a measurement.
{"formula": "Tl2PuGeTe4", "space_group": "P2/m", "property": "band gap", "method": {"name": "HSE06, without phonons or spin–orbit coupling", "program": "dft", "known_error": "In our tests HSE06 left no gap in two magnets that are measured to have one of about 1 eV or more."}, "notes": ["The calculation keeps the crystal's symmetry, so it could miss a gap that needs orbitals or charges to order, or atoms to pair.", "The remaining notes are on the crystal's structure and ground state.", "A partly filled 5f shell has several states in r²SCAN, and a calculation can end in one that is up to 0.1 eV per atom above the lowest, with another gap and another ranking of the magnetic orders. In our tests, r²SCAN's volumes for metals with moments on plutonium ran from 6% too small to 10% too large.", "The ground state's moments on plutonium are the spins alone, without the orbital moments that spin–orbit coupling brings. The real moments on plutonium, and their order, may be quite different, and in many such metals they vanish.", "DFT can miss strong correlation in the 5f bands of plutonium, so the real states at the Fermi level may be quite different.", "The ground state's two gaps alone don't show whether spin–orbit coupling has inverted the bands.", "r²SCAN+rVV10 can give a metal moments that are too large, or that the real one lacks, and can choose the wrong order."], "caution": "The crystal's structure or ground state is in some doubt; see the notes after the results.", "values": {"band_gap_eV": 0.0}, "structure": {"cell": {"a": 7.675, "b": 4.416, "c": 8.165, "beta": 107.67}, "sites": [["Tl", "1a", 0, 0, 0], ["Tl", "1e", 0.5, 0.5, 0], ["Pu", "1f", 0, 0.5, 0.5], ["Ge", "1g", 0.5, 0, 0.5], ["Te", "2m", 0.2432, 0, 0.7139], ["Te", "2n", 0.2658, 0.5, 0.2909]], "relaxed_in": "r²SCAN+rVV10", "starting_structure": "a calculated one from the Alexandria database"}, "ground_state": {"method": "r²SCAN+rVV10", "program": "dft", "energy_above_hull_meV_per_atom": 70, "band_gap_eV": 0.0, "band_gap_with_spin_orbit_eV": 0.18, "magnetic_order": "antiferromagnetic"}, "notes_on_the_results": {"notes": ["The valence and conduction bands overlap, by at least 0.20 eV.", "The remaining notes are on the crystal's structure and ground state.", "The ground state's bands, in r²SCAN+rVV10, touch or overlap only slightly, and that functional can close a real gap."]}, "run_times": {"this_property": ["HSE06 single point with band energies, 4 runs (16 atoms, 30 k-points, bands at 9 k-points, spin-polarised): 20 to 59 min each on 32 vCPUs (Intel Xeon), summing to 2.9 h.", "PBEsol+U single point, 3 runs (16 atoms, 6 k-points, spin-polarised): 25 to 63 s each on 4 vCPUs (Intel Xeon), summing to 2.2 min.", "PBEsol+U search for the lowest filling of the orbitals (16 atoms, 6 k-points, spin-polarised, light settings): 9.0 min on 4 vCPUs (Intel Xeon).", "Together these used 94 vCPU-hours."]}}